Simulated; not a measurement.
{"formula": "Mg2ScWO6", "space_group": "P1", "property": "band gap and magnetic moments under pressure", "method": {"name": "r²SCAN+U (U = 3 eV on W), from cells of slightly less and more volume with the shape and atoms relaxed, at 0 K", "program": "dft", "known_error": "In our tests of r²SCAN on nine mostly stiff crystals without moments, the gap's dE/d ln V was on average 1.0 eV from the measured one and its dE/dP 7 meV per GPa, though a soft crystal's error per GPa can be many times that, and those tests say nothing of a magnet's slopes."}, "notes": ["The slopes leave out spin–orbit coupling, which can change them.", "The remaining notes are on the crystal's structure and ground state.", "The gap in r²SCAN+U may be too narrow, but a U on Mo or W can also open a gap in a crystal that is really a metal.", "The magnetic orders were compared without spin–orbit coupling, which is strong on W, and can change which is lowest.", "r²SCAN+U can choose the wrong magnetic order, or give one to a crystal that really has none.", "A U can give moments to a compound with one d electron that really has none, as it does the metal SrVO₃, and VO₂, whose ions really pair."], "caution": "Some of these results are doubtful; see the notes after them.", "values": {"gap_slope_with_pressure_meV_per_GPa": -5.3, "gap_slope_with_log_volume_eV": 0.92, "least_direct_gap_slope_with_log_volume_eV": 0.27, "log_moment_slope_with_log_volume": 0.17, "hydrostatic_bulk_modulus_GPa": 173}, "structure": {"cell": {"a": 5.166, "b": 5.197, "c": 5.532, "alpha": 62.14, "beta": 62.84, "gamma": 60.59}, "sites": [["Mg", "1a", 0, 0, 0], ["Mg", "1a", 0.5027, 0.4853, 0.504], ["Sc", "1a", 0.2915, 0.2808, 0.1383], ["W", "1a", 0.7934, 0.7929, 0.6193], ["O", "1a", 0.056, 0.696, 0.818], ["O", "1a", 0.1793, 0.5836, 0.3327], ["O", "1a", 0.4081, 0.0714, 0.8177], ["O", "1a", 0.5933, 0.8849, 0.3381], ["O", "1a", 0.683, 0.4103, 0.8231], ["O", "1a", 0.8912, 0.1808, 0.3277]], "relaxed_in": "r²SCAN+U (U = 3 eV on W)", "starting_structure": "a calculated one from the Alexandria database"}, "ground_state": {"method": "r²SCAN+U", "program": "dft", "energy_above_hull_meV_per_atom": 57, "band_gap_eV": 1.78, "band_gap_with_spin_orbit_eV": 1.67, "magnetic_order": "antiferromagnetic"}, "notes_on_the_results": {"notes": ["With 2% less and more volume (steps of 0.02 in ln V), and the shape and atoms relaxed, in the same magnetic order, the pressure changes by +3.61 and −3.32 GPa, which is a bulk modulus of 173 GPa. Each 1% of volume changes a by 0.29%, b by 0.31% and c by 0.38%, and the angles too.", "The r²SCAN+U gap changes by −19 meV when squeezed and by +18 meV when stretched, so dE/d ln V is 0.92 eV and dE/dP is −5.3 meV per GPa.", "The least direct gap changes by −3 meV when squeezed and by +8 meV when stretched, so its dE/d ln V is 0.27 eV and its dE/dP is −1.6 meV per GPa. The two sides differ, so that slope is rough.", "The integral of the spin density's size, which is 0.11 μB per atom, changes by −0.33% when squeezed and by +0.34% when stretched, so d ln m/d ln V is 0.17.", "A slope of under 1 eV in the volume is within the method's error, so even its sign is unsure.", "The remaining notes are on the crystal's structure and ground state.", "The lowest calculated mixture of competing phases rests on the fitted energy of W, with which that metal's compounds are usually off by 0.1 eV for each of its atoms, and seldom by over 0.3. Alloys and other metal-rich compounds of W are left out in r²SCAN+U, and one of them might lower the mixture."]}, "run_times": {"this_property": ["r²SCAN+U relaxation in a fixed cell, 9 runs (20 atoms, 192 k-points, spin-polarised): from 74 s (4 steps) to 2.2 min (7 steps) on 16 vCPUs (AMD EPYC), summing to 16 min.", "r²SCAN+U single point with band energies, 3 runs (20 atoms, 192 k-points, bands at 96 k-points, spin-polarised): 36 to 58 s each on 16 vCPUs (AMD EPYC), summing to 2.3 min.", "Together these used 5.0 vCPU-hours."]}}